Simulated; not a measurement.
{"formula": "Rb2AgPuCl6", "space_group": "I4/m", "property": "orbital make-up of the electronic states", "method": {"name": "r²SCAN+U (U = 1 eV on Pu), with Löwdin's projections of the states", "program": "dft", "known_error": "We haven't tested it with a U on an f shell, and without a U another choice of orbitals often changes a share by 10 to 60% of itself, and typically moves a centre by 0.1 eV, or by 0.3 for an early metal's d and 0.7 for a metal's p."}, "notes": ["The DFT code projects the states on free atoms' orbitals, made orthogonal by Löwdin's method, and our own script averages over energy, so counts and shares are approximate.", "A shell's centre is the mean energy of the middle 80% of its filled states, over all its element's atoms, and its marks are the means around their 10% and 90% points. Its count includes its share of the bonds, so a formally empty shell has one too.", "Energies are from the valence-band top, and states are counted down to −12 eV, or −17 for Rb 4p, Pu 6d and Cl 3p. A shell may have gaps between its marks, so its centre is a mean and needn't be a level. Weight in a distant band can pull a mark far out, and the centre too.", "The U lowers the filled states of the shell that it acts on and raises the empty ones, so these figures depend on its size.", "In reality the 5f states of Pu are much changed by spin–orbit coupling and by correlation, which are left out, so their figures are only a rough guide.", "The shares of the highest filled and the lowest empty state are means over any states that are degenerate with them. Those within 0.3 eV can differ, since a flatter band nearby can outweigh that state.", "The rest of the states lies in shells that aren't named, such as most elements' outer s, or in no orbital, as between the atoms. Most metals' empty p shells aren't projected on, so their neighbours' counts and shares take in part of that weight.", "The d shell of Pu is wide enough to take in part of the neighbours' states, so its weight in the filled states can be too high.", "These states are calculated without spin–orbit coupling, which would split Rb 4p.", "The remaining notes are on the crystal's structure and ground state.", "With spin–orbit coupling a gap in r²SCAN+U is usually too narrow, so it needn't be nearer the real one than the gap without.", "r²SCAN+U can choose the wrong magnetic order, or give one to a crystal that really has none."], "caution": "The crystal's structure or ground state is in some doubt; see the notes after the results.", "structure": {"cell": {"a": 7.427, "c": 11.055}, "sites": [["Rb", "4d", 0, 0.5, 0.25], ["Ag", "2a", 0, 0, 0], ["Pu", "2b", 0, 0, 0.5], ["Cl", "4e", 0, 0, 0.2521], ["Cl", "8h", 0.186, 0.3147, 0]], "relaxed_in": "r²SCAN+U (U = 1 eV on Pu)", "starting_structure": "a calculated one from the Open Quantum Materials Database"}, "values": {"filled_shells": {"Rb 4p": {"electrons_per_atom": 6.0, "centre_eV": -10.33, "lower_mark_eV": -10.4, "upper_mark_eV": -10.3}, "Ag 4d": {"electrons_per_atom": 9.9, "centre_eV": -2.03, "lower_mark_eV": -3.7, "upper_mark_eV": -0.8}, "Pu 6d": {"electrons_per_atom": 1.9, "centre_eV": null, "lower_mark_eV": null, "upper_mark_eV": -2.3}, "Pu 5f": {"electrons_per_atom": 5.3, "centre_eV": -0.51, "lower_mark_eV": -2.3, "upper_mark_eV": 0.0}, "Cl 3p": {"electrons_per_atom": 5.5, "centre_eV": -2.85, "lower_mark_eV": -4.0, "upper_mark_eV": -1.7}}, "shares_within_0.3_eV_of_the_valence_band_top_percent": {"Pu 5f": 86, "Cl 3p": 10, "Ag 4d": 3, "the rest": 1}, "shares_within_0.3_eV_of_the_conduction_band_bottom_percent": {"Pu 5f": 91, "Cl 3p": 6, "the rest": 2}, "shares_of_the_highest_filled_state_percent": {"Pu 5f": 100}, "shares_of_the_lowest_empty_state_percent": {"Pu 5f": 92, "Cl 3p": 4, "the rest": 4}, "other_spins_edge_below_the_valence_band_top_eV": 0.58, "other_spins_edge_above_the_conduction_band_bottom_eV": 1.56, "top_and_bottom_have_opposite_spins": false}, "ground_state": {"method": "r²SCAN+U", "program": "dft", "energy_above_hull_meV_per_atom": 28, "magnetic_order": "ferromagnetic", "kind_of_order_is_decided_in_this_method": false}, "notes_on_the_results": {"notes": ["Part of Pu 6d lies far down, among the s bands, which pull its lower mark down to −15.1 eV, and can pull its centre too, which comes out at −6.00 eV, so neither is given as a value.", "The highest energy at which Rb 4p holds most of the states is −10.26 eV, and the next band begins 5.50 eV above that.", "The remaining notes are on the crystal's structure and ground state.", "The ground state's moments on plutonium are the spins alone, without the orbital moments that spin–orbit coupling brings. The real moments on plutonium, and their order, may be quite different, or they may vanish.", "The magnetic order is undecided, since the lowest states are too close to rank with confidence. The spins lie 7.4 Å or more apart and hardly couple, so they would be paramagnetic at all but the lowest temperatures.", "The electrons with a U may settle in several states, and this is the lowest that a search found in this cell."]}, "run_times": {"this_property": ["r²SCAN+U single point with density of states (10 atoms, 5×5×5 k-mesh, 10×10×10 k-mesh for the density of states, spin-polarised): 31 s on 16 vCPUs (AMD EPYC)."]}}